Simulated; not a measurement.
{"formula": "As2Se3", "space_group": "P2_1/c", "property": "core-level binding energy in X-ray photoemission", "of": {"line": "Se 3d5/2"}, "method": {"name": "HSE06 without the valence electrons' spin–orbit coupling, with a core electron taken out of one atom in a supercell of 60 atoms, and the valence electrons relaxed (ΔSCF)", "program": "dft", "known_error": "In our tests without moments, this calculation in HSE06 put 15 measured lines of elements past Ti too low by 0.4 to 2.8 eV, so only differences between one element's crystals should be set against measurements."}, "notes": ["The hole leaves the supercell charged. The DFT code adds 0.20 eV for its periodic images, with the electrons' permittivity of 7.0 to 11.2 that it gives in r²SCAN.", "Counted from the valence band's top, an energy tells as much of that top as of the atom's charge, and a spectrum that is counted from the Fermi level would lie higher.", "The sites of Se are numbered as the structure lists them, and a value without a site is the mean over its atoms.", "The energies are the calculation's own, with no measured line to set their scale. In the supercell, the DFT code's search for a lower state of the electrons was off. Satellites, vibrations and surfaces are left out.", "The remaining notes are on the crystal's structure and ground state.", "The gap in r²SCAN+rVV10 is typically 20 to 30% too narrow, by our tests."], "structure": {"cell": {"a": 4.327, "b": 10.001, "c": 12.799, "beta": 109.23}, "sites": [["As", "4e", 0.1074, 0.1756, 0.4892], ["As", "4e", 0.374, 0.1972, 0.7646], ["Se", "4e", 0.1291, 0.6195, 0.5972], ["Se", "4e", 0.3164, 0.0914, 0.3468], ["Se", "4e", 0.4409, 0.7022, 0.3782]], "relaxed_in": "r²SCAN+rVV10", "starting_structure": "a measured one from the Crystallography Open Database"}, "values": {"binding_energy_from_the_valence_band_top_eV": 52.83, "binding_energy_from_the_valence_band_top_by_site_eV": {"Se1": 52.83, "Se2": 52.91, "Se3": 52.75}, "counted_from": "the valence band's top"}, "ground_state": {"method": "r²SCAN+rVV10", "program": "dft", "energy_above_hull_meV_per_atom": 0, "magnetic_order": "none"}, "notes_on_the_results": {"notes": ["The same calculation in plain r²SCAN gives a mean of 54.07 eV. Part of that difference is the core's own, and alike in all of the element's crystals."]}, "run_times": {"this_property": ["HSE06 single point (20 atoms, 12 k-points): 36 s on 16 vCPUs (AMD EPYC).", "r²SCAN DFPT permittivity and Born charges with their ground state (20 atoms, 40 k-points, further k-points of its own for the field's response): 2.4 min on 16 vCPUs (AMD EPYC).", "pydefect, image-charge correction: 1 s on 4 vCPUs (AMD EPYC).", "HSE06 ΔSCF core-level binding energy from a ground state and a spin-polarised core-hole run, 3 runs (60 atoms, 4 k-points): 59 to 75 min each on 32 vCPUs (Intel Xeon), summing to 3.4 h.", "r²SCAN+rVV10 single point (20 atoms, 12 k-points): 12 s on 4 vCPUs (AMD EPYC).", "r²SCAN single point (20 atoms, 12 k-points): 12 s on 4 vCPUs (AMD EPYC).", "r²SCAN ΔSCF core-level binding energy from a ground state and a spin-polarised core-hole run, 3 runs (60 atoms, 4 k-points): 87 s to 2.2 min each on 16 vCPUs (AMD EPYC), summing to 5.7 min.", "Together these used 110 vCPU-hours."]}}